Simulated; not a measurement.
{"formula": "TiGaAl", "space_group": "Cmcm", "property": "relaxed structure and formation energy", "method": {"name": "r²SCAN", "program": "dft", "known_error": "On alloys and other crystals with few anions or none in our tests, it missed measured formation enthalpies by 0.05 eV per atom and volumes by 1.5% on average. Its competing phases and elements may have used any of our builds. Put on one zero, their energies agreed within 0.13 meV per atom in nine of ten, but about one magnetic run in fifty ended in another state."}, "notes": ["A learned potential took the relaxation's first steps, and DFT finished it. No distortion of lower symmetry was looked for, except any that an order of spins or orbitals brings, so the crystal may be unstable against one.", "The hull is built from a list of measured and predicted phases of these elements, in the same method. Most of those were relaxed by a learned potential and then loosely by DFT, which in a few left the potential's cell as it was.", "In our tests the cohesive energies of 22 transition metals missed by 0.4 eV per atom on average, and a compound carries its elements' errors in proportion.", "The states at the Fermi level are averaged over about 0.1 eV.", "The formation energy is relative to ω-Ti (lower in r²SCAN than its usual form), α-Ga and fcc Al."], "caution": "Some of these results are doubtful; see the notes after them.", "values": {"formation_energy_eV_per_atom": -0.404, "energy_above_hull_meV_per_atom": 77, "cohesive_energy_eV_per_atom": 4.11, "band_gap_eV": 0.0, "states_at_fermi_level_per_eV_per_atom": 0.56, "unenhanced_sommerfeld_coefficient_mJ_per_K2_per_mol_of_atoms": 1.33, "density_g_per_cm3": 5.05, "volume_Å3_per_atom": 15.84, "magnetic_order": "antiferromagnetic", "kind_of_order_is_decided_in_this_method": false, "net_moment_μB_per_formula_unit": 0.0, "dimensions_of_bonding": 3, "is_polar": false, "nearest_neighbours_Å": {"Al–Al": 2.68, "Ti–Ga": 2.68}, "neighbours": {"Ti": "6 Ga (4 at 2.68 and 2 at 2.87 Å), 4 Al at 2.89 Å and 2 Ti at 2.92 Å [cuboctahedron]", "Ga": "6 Ti (4 at 2.68 and 2 at 2.87 Å), 2 Ga at 2.71 Å and 4 Al (2 at 2.94 and 2 at 3.05 Å) [cuboctahedron]", "Al": "4 Al at 2.68 Å, 4 Ti at 2.89 Å and 4 Ga (2 at 2.94 and 2 at 3.05 Å) [cuboctahedron]"}, "lowest_mixture_of_other_formulas": [{"formula": "Ti2Ga3", "space_group": "P4/m", "share_of_atoms": 0.556, "formation_energy_eV_per_atom": -0.507, "structure_is_from": "the Materials Project"}, {"formula": "TiAl3", "space_group": "I4/mmm", "share_of_atoms": 0.444, "formation_energy_eV_per_atom": -0.44}], "energy_above_that_mixture_meV_per_atom": 73}, "structure": {"cell": {"a": 3.872, "b": 13.237, "c": 3.709}, "sites": [["Ti", "4c", 0, 0.0853, 0.25], ["Ga", "4c", 0, 0.4253, 0.25], ["Al", "4c", 0, 0.7472, 0.25]], "relaxed_in": "r²SCAN", "before_relaxation": {"source": "a calculated one from the Alexandria database", "space_group": "Cmcm", "cell": {"a": 3.891, "b": 13.338, "c": 3.734}, "sites": [["Ti", "4c", 0, 0.0856, 0.25], ["Ga", "4c", 0, 0.4254, 0.25], ["Al", "4c", 0, 0.7473, 0.25]]}}, "notes_on_the_results": {"notes": ["The crystal lies 77 meV per atom above another structure of this formula, one from OQMD in space group I4_1/amd. That structure has a formation energy of −0.481 eV per atom and 15.6 Å³ per atom, and is listed with 12 atoms in its primitive cell. On its own mesh of k-points, that structure's gap is zero in r²SCAN.", "The magnetic order is undecided, since the lowest states are too close to rank with confidence. DFT often gives a metal weak moments that the real one lacks, so this one's may not be real."]}, "run_times": {"relaxation_and_ground_state": ["The learned potential PET-MAD, first guess at the structure, which DFT may not use (6 atoms): 13 s on 4 vCPUs (Intel Xeon).", "r²SCAN single point, 11 runs: from 6 s (6 atoms, 336 k-points, light settings) to 34 s (6 atoms, 972 k-points, spin-polarised) on 4 vCPUs (Intel Xeon), summing to 3.3 min.", "r²SCAN single point, 7 runs (spin-polarised): from 4 s (12 atoms, 168 k-points, light settings) to 18 s (6 atoms, 1,120 k-points) on 16 vCPUs, summing to 60 s.", "r²SCAN relaxation, 4 runs (spin-polarised): from 12 s (6 atoms, 400 k-points, 6 steps) to 40 s (12 atoms, 560 k-points, 4 steps) on 16 vCPUs (Intel Xeon), summing to 93 s.", "r²SCAN single point with band energies (12 atoms, 560 k-points, bands at 327 k-points, spin-polarised): 14 s on 16 vCPUs (AMD EPYC).", "Together these used 59 vCPU-minutes."]}}